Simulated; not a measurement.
{"material": "TiRe on β-Ga₂O₃(001)", "family": "contacts to zinc oxide and gallium oxide", "design": {"semiconductor": "beta-Ga2O3", "face": "(001)", "contact": "TiRe"}, "name": "TiRe on β-Ga₂O₃(001)", "semiconductor": "beta-Ga2O3", "semiconductor_face": "(001)", "contact": "TiRe", "contact_structure": "relaxed from COD 1523516", "contact_space_group": "Pm-3m", "spin": "none, so any magnetic order is left out", "terminating_element": null, "segregated_element": null, "method": "Periodic cells of alternating semiconductor and contact, each with two interfaces and its own orientation of the contact, which takes the strain. The learned potential PET-MAD chose each cell's endings and arrangement. The DFT code then relaxed all but the semiconductor's middle in r²SCAN (PAW, 480 eV). A barrier joins r²SCAN's Fermi level to the bulk's HSE06 band edges through the electrostatic potential in that middle. It and the interface energy are means of the cell's two interfaces. The interface energy is against the bulk semiconductor and the strained contact, whose strain energy is the learned potential's, at the chemical potentials given, which are in the middle of any range that is left free, and against the pure element for any added atoms. That with no reservoir has each cell at the potentials that favour it least, of those that the two crystals allow. A relaxation has settled once its forces are under 0.12 eV/Å and the next step promises under 0.03 eV, or once they are under 0.35 eV/Å and two steps have gained under 0.03 eV.", "check_against_measurements": {"summary": "This method failed its comparison with measurements on such contacts. Against published electron barriers of 28 contacts on ZnO and β-Ga₂O₃, it was 0.57 eV off (root mean square), and 0.28 eV too low on average. The difference between two contacts was 0.75 eV off, which is worse than the 0.25 eV of predicting none, as it makes barriers vary with the metal far more than measured ones do. Compounds and interface energies are unchecked. That comparison came before the search was made to favour stoichiometric faces, and a rerun of most of its cases was still worse than predicting none. The calculated gaps of ZnO and β-Ga₂O₃ are only 2.50 and 4.19 eV, against a measured 3.35 (as quoted in Allen's thesis, University of Canterbury, 2008) and 4.88 (as quoted by Mock et al., Physical Review B 96, 245205, 2017), so hole barriers are probably too low. So these values are this method's, and aren't known to be a real contact's.", "properties": {}}, "notes": ["every interface is clean and at 0 K; the search lets the outer 3 to 4 Å of each crystal mix, which for a reactive metal can take up most or all of the contact, as that may be only 11 Å thick", "the search is short and can miss the lowest arrangement, and the barriers have no image lowering or band bending", "the k-mesh is shifted to leave out the zone's centre, so states at a band's very edge aren't sampled; a negative barrier means that the Fermi level lies in the band, and its size is rough", "in choosing the cells, any more or less O than a stoichiometric face has was priced at whichever end of the semiconductor's range of chemical potentials favours it least"], "caution": "Some of these results are doubtful; see the notes after them.", "electron_barrier_eV": -0.01, "hole_barrier_eV": 4.2, "hse06_band_gap_eV": 4.19, "interface_energy_J_per_m2": -2.29, "interface_energy_with_no_reservoir_J_per_m2": 0.24, "values_are": "means over the cells", "cells_without_a_result": 0, "barrier_standard_error_eV": 0.19, "barrier_standard_error_is": "from the 0.27 eV by which such a contact's cells usually scatter", "chemical_potentials_against_the_elements_eV": {"Ga": -2.61, "O": -1.74, "Ti": -0.44, "Re": -0.44}, "cells": [{"contact_face": "(100)", "contact_strains_percent": [-1.3, -2.1], "area_angstrom2": 74.5, "formula": "Ga64O107Re32Ti40", "electron_barrier_eV": -0.1, "hole_barrier_eV": 4.29, "interface_energy_J_per_m2": -2.16, "rough_electron_barriers_at_the_semiconductors_upper_and_lower_faces_from_the_field_in_its_middle_eV": [-0.2, -0.01], "k_mesh": [4, 2, 1], "largest_force_eV_per_angstrom": 0.092, "relaxation_settled": true, "thickest_mixed_layer_angstrom": 0.0, "contact_atoms": 72, "contact_atoms_over_3.6_angstrom_from_the_semiconductors": 42, "structure_from_the_learned_potential": {"lattice_angstrom": [[-6.077, 0.0, 0.0], [0.0, -12.256, 0.0], [1.469, -4.618, 38.056]], "species": ["Ti", "Ti", "Ti", "Ti", "Ti", "Ti", "Ti", "Ti", "Re", "Re", "Re", "Re", "Re", "Re", "Re", "Re", "Ti", "Ti", "Ti", "Ti", "Ti", "Ti", "Ti", "Ti", "O", "O", "O", "O", "O", "O", "O", "O", "O", "O", "O", "O", "O", "O", "Ga", "Ga", "Ga", "Ga", "Ga", "Ga", "Ga", "Ga", "O", "O", "O", "O", "O", "O", "O", "O", "Ga", "Ga", "Ga", "Ga", "O", "O", "O", "O", "Ga", "Ga", "Ga", "Ga", "O", "O", "O", "O", "O", "O", "O", "O", "Ga", "Ga", "Ga", "Ga", "O", "O", "O", "O", "Ga", "Ga", "Ga", "Ga", "O", "O", "O", "O", "O", "O", "O", "O", "Ga", "Ga", "Ga", "Ga", "O", "O", "O", "O", "Ga", "Ga", "Ga", "Ga", "O", "O", "O", "O", "O", "O", "O", "O", "Ga", "Ga", "Ga", "Ga", "O", "O", "O", "O", "Ga", "Ga", "Ga", "Ga", "O", "O", "O", "O", "O", "O", "O", "O", "Ga", "Ga", "Ga", "Ga", "O", "O", "O", "O", "Ga", "Ga", "Ga", "Ga", "O", "O", "O", "O", "O", "O", "O", "O", "Ga", "Ga", "Ga", "Ga", "O", "O", "O", "O", "Ga", "Ga", "Ga", "Ga", "O", "O", "O", "O", "O", "O", "O", "O", "Ga", "Ga", "Ga", "Ga", "O", "Ga", "Ga", "Ga", "Ga", "O", "O", "O", "O", "O", "O", "O", "O", "O", "O", "O", "O", "Ti", "Ti", "Ti", "Ti", "Ti", "Ti", "Ti", "Ti", "Re", "Re", "Re", "Re", "Re", "Re", "Re", "Re", "Ti", "Ti", "Ti", "Ti", "Ti", "Ti", "Ti", "Ti", "Re", "Re", "Re", "Re", "Re", "Re", "Re", "Re", "Ti", "Ti", "Ti", "Ti", "Ti", "Ti", "Ti", "Ti", "Re", "Re", "Re", "Re", "Re", "Re", "Re", "Re"], "cartesian_positions_angstrom": [[-0.736, -9.76, -15.907], [-3.822, -3.63, -15.904], [-0.805, -3.639, -15.9], [-3.752, -9.768, -15.903], [-3.819, -0.592, -15.892], [-0.738, -6.721, -15.891], [-3.753, -6.71, -15.884], [-0.803, -0.58, -15.884], [-5.321, -5.181, -14.452], [-5.311, -11.308, -14.452], [-2.225, -8.235, -14.285], [-2.334, -2.106, -14.282], [-5.25, -8.237, -14.267], [-5.384, -2.109, -14.266], [-2.279, -11.318, -14.187], [-2.277, -5.19, -14.185], [-0.604, -9.776, -12.768], [-3.951, -3.65, -12.767], [-0.853, -3.701, -12.742], [-3.698, -9.828, -12.742], [-3.665, -6.6, -12.588], [-0.887, -0.468, -12.589], [-0.55, -6.667, -12.583], [-4.004, -0.541, -12.581], [-5.28, -5.088, -12.383], [-5.349, -11.213, -12.382], [-1.867, -8.314, -12.003], [-2.699, -2.189, -12.001], [-5.708, -2.161, -11.959], [-4.929, -8.291, -11.959], [-3.18, -6.177, -10.716], [-1.378, -0.054, -10.716], [-0.204, -6.389, -10.599], [-4.356, -0.266, -10.598], [-3.263, -9.939, -10.296], [-1.295, -3.809, -10.294], [-4.336, -3.776, -10.158], [-0.224, -9.906, -10.16], [-1.765, -8.834, -10.144], [-2.794, -2.707, -10.142], [-4.804, -8.832, -10.13], [-5.832, -2.702, -10.13], [-4.664, -5.746, -9.578], [-5.974, -11.874, -9.576], [-1.623, -5.754, -9.551], [-2.938, -11.882, -9.551], [-4.615, -7.616, -8.795], [-6.02, -1.488, -8.793], [-1.65, -7.64, -8.779], [-2.911, -1.512, -8.777], [-3.053, -5.496, -8.192], [-1.505, -11.623, -8.193], [-4.541, -11.63, -8.185], [-0.016, -5.503, -8.184], [-4.53, -1.29, -7.398], [-0.027, -7.417, -7.398], [-3.068, -7.425, -7.392], [-1.49, -1.297, -7.392], [-1.5, -3.233, -7.222], [-3.058, -9.361, -7.224], [-4.547, -3.218, -7.218], [-0.011, -9.346, -7.219], [-3.028, -4.194, -6.821], [-1.531, -10.321, -6.822], [-6.061, -4.2, -6.812], [-4.574, -10.328, -6.813], [-4.575, -7.043, -6.279], [-3.023, -0.915, -6.278], [-1.534, -7.043, -6.278], [0.017, -0.915, -6.279], [-4.561, -10.772, -5.057], [-3.037, -4.639, -5.062], [-1.521, -10.767, -5.063], [0.003, -4.645, -5.056], [-4.557, -7.505, -4.484], [-3.038, -1.377, -4.484], [-1.519, -7.505, -4.484], [0.0, -1.377, -4.484], [-4.557, -2.371, -4.196], [-3.038, -8.498, -4.196], [-1.519, -2.371, -4.196], [0.0, -8.498, -4.196], [-4.557, -4.28, -3.866], [-3.038, -10.408, -3.866], [-1.519, -4.28, -3.866], [0.0, -10.408, -3.866], [-4.557, -6.171, -3.178], [-3.038, -0.043, -3.178], [-1.519, -6.171, -3.178], [0.0, -0.043, -3.178], [-4.557, -10.242, -2.462], [-3.038, -4.115, -2.462], [-1.519, -10.242, -2.462], [0.0, -4.115, -2.462], [-4.557, -12.133, -1.775], [-3.038, -6.005, -1.775], [-1.519, -12.133, -1.775], [0.0, -6.005, -1.775], [-4.557, -1.787, -1.445], [-3.038, -7.915, -1.445], [-1.519, -1.787, -1.445], [0.0, -7.915, -1.445], [-4.557, -8.908, -1.156], [-3.038, -2.78, -1.156], [-1.519, -8.908, -1.156], [0.0, -2.78, -1.156], [-4.557, -5.652, -0.616], [-3.038, -11.78, -0.616], [-1.519, -5.652, -0.616], [0.0, -11.78, -0.616], [-4.557, -9.376, 0.616], [-3.038, -3.248, 0.616], [-1.519, -9.376, 0.616], [0.0, -3.248, 0.616], [-4.557, -6.119, 1.156], [-3.038, -12.247, 1.156], [-1.519, -6.119, 1.156], [0.0, -12.247, 1.156], [-4.557, -0.985, 1.445], [-3.038, -7.113, 1.445], [-1.519, -0.985, 1.445], [0.0, -7.113, 1.445], [-4.557, -2.894, 1.775], [-3.038, -9.022, 1.775], [-1.519, -2.894, 1.775], [0.0, -9.022, 1.775], [-4.557, -4.785, 2.462], [-3.038, -10.913, 2.462], [-1.519, -4.785, 2.462], [0.0, -10.913, 2.462], [-4.557, -8.857, 3.178], [-3.038, -2.729, 3.178], [-1.519, -8.857, 3.178], [0.0, -2.729, 3.178], [-4.557, -10.747, 3.866], [-3.038, -4.619, 3.866], [-1.519, -10.747, 3.866], [0.0, -4.619, 3.866], [-4.557, -0.401, 4.196], [-3.038, -6.529, 4.196], [-1.519, -0.401, 4.196], [0.0, -6.529, 4.196], [-4.557, -7.522, 4.484], [-3.038, -1.394, 4.484], [-1.519, -7.522, 4.484], [0.0, -1.394, 4.484], [-4.554, -4.247, 5.061], [-3.038, -10.398, 5.066], [-1.519, -4.253, 5.065], [-0.002, -10.398, 5.068], [-4.547, -7.98, 6.272], [-3.046, -1.853, 6.29], [-1.513, -7.981, 6.27], [-0.011, -1.852, 6.292], [-3.045, -10.842, 6.821], [-4.548, -4.69, 6.816], [-1.513, -4.7, 6.821], [-0.006, -10.839, 6.824], [-6.063, -5.66, 7.211], [-4.565, -11.819, 7.233], [-3.034, -5.668, 7.233], [-1.527, -11.811, 7.263], [-6.057, -7.594, 7.375], [-3.022, -7.601, 7.384], [-4.576, -1.492, 7.409], [-1.537, -1.494, 7.412], [-0.002, -9.513, 8.166], [-3.036, -9.512, 8.166], [-4.573, -3.399, 8.205], [-1.537, -3.404, 8.207], [-1.422, -7.374, 8.745], [-4.518, -7.39, 8.774], [-3.115, -1.301, 8.83], [-0.091, -1.293, 8.846], [-1.451, -9.248, 9.525], [-4.479, -9.256, 9.554], [-0.087, -3.178, 9.592], [-3.117, -3.173, 9.594], [-4.805, -11.207, 10.113], [-3.312, -0.023, 10.105], [-0.286, 0.01, 10.104], [-4.346, -6.186, 10.12], [-1.321, -6.225, 10.141], [-1.789, -11.16, 10.239], [-2.843, -5.108, 10.253], [-5.906, -5.119, 10.269], [-2.873, -8.587, 10.571], [-5.967, -8.827, 10.675], [-4.696, -2.761, 10.728], [-1.648, -2.73, 10.735], [-3.458, -0.603, 11.913], [-0.413, -0.48, 11.956], [-4.218, -6.675, 11.959], [-1.187, -6.777, 11.972], [-3.876, -9.908, 12.345], [-5.536, -8.379, 12.557], [-2.545, -8.342, 12.562], [-5.138, -2.161, 12.564], [-2.114, -2.175, 12.573], [-2.233, -11.275, 12.712], [-5.521, -5.23, 12.721], [-2.493, -5.252, 12.724], [-5.228, -11.304, 12.742], [-0.82, -9.785, 14.153], [-3.841, -3.661, 14.138], [-0.803, -3.664, 14.15], [-3.769, -0.592, 14.229], [-3.932, -6.745, 14.236], [-0.89, -6.735, 14.238], [-0.74, -0.608, 14.244], [-3.854, -9.795, 14.423], [-5.321, -2.143, 15.812], [-2.278, -2.144, 15.812], [-5.415, -5.192, 15.833], [-2.374, -5.192, 15.836], [-5.42, -8.259, 15.853], [-2.367, -8.249, 15.861], [-2.288, -11.333, 15.872], [-5.345, -11.341, 15.874], [-3.818, -0.619, 17.41], [-3.854, -9.793, 17.429], [-3.884, -6.724, 17.411], [-3.849, -3.666, 17.398], [-0.783, -0.618, 17.404], [-0.814, -9.792, 17.429], [-0.843, -6.726, 17.405], [-0.811, -3.666, 17.393], [-2.314, -11.333, 19.009], [-2.35, -8.255, 19.008], [-2.349, -5.199, 18.997], [-2.31, -2.137, 18.994], [-5.351, -11.336, 19.009], [-5.387, -8.256, 19.008], [-5.386, -5.198, 18.997], [-5.347, -2.136, 18.993], [-3.82, -0.605, 20.585], [-3.851, -9.8, 20.597], [-3.878, -6.725, 20.587], [-3.848, -3.672, 20.597], [-0.786, -0.606, 20.593], [-0.812, -9.8, 20.593], [-0.835, -6.725, 20.595], [-0.809, -3.672, 20.585]]}, "structure_relaxed_in_r2scan": {"lattice_angstrom": [[-6.077, 0.0, 0.0], [0.0, -12.256, 0.0], [1.471, -4.617, 38.1]], "species": ["Ti", "Ti", "Ti", "Ti", "Ti", "Ti", "Ti", "Ti", "Re", "Re", "Re", "Re", "Re", "Re", "Re", "Re", "Ti", "Ti", "Ti", "Ti", "Ti", "Ti", "Ti", "Ti", "O", "O", "O", "O", "O", "O", "O", "O", "O", "O", "O", "O", "O", "O", "Ga", "Ga", "Ga", "Ga", "Ga", "Ga", "Ga", "Ga", "O", "O", "O", "O", "O", "O", "O", "O", "Ga", "Ga", "Ga", "Ga", "O", "O", "O", "O", "Ga", "Ga", "Ga", "Ga", "O", "O", "O", "O", "O", "O", "O", "O", "Ga", "Ga", "Ga", "Ga", "O", "O", "O", "O", "Ga", "Ga", "Ga", "Ga", "O", "O", "O", "O", "O", "O", "O", "O", "Ga", "Ga", "Ga", "Ga", "O", "O", "O", "O", "Ga", "Ga", "Ga", "Ga", "O", "O", "O", "O", "O", "O", "O", "O", "Ga", "Ga", "Ga", "Ga", "O", "O", "O", "O", "Ga", "Ga", "Ga", "Ga", "O", "O", "O", "O", "O", "O", "O", "O", "Ga", "Ga", "Ga", "Ga", "O", "O", "O", "O", "Ga", "Ga", "Ga", "Ga", "O", "O", "O", "O", "O", "O", "O", "O", "Ga", "Ga", "Ga", "Ga", "O", "O", "O", "O", "Ga", "Ga", "Ga", "Ga", "O", "O", "O", "O", "O", "O", "O", "O", "Ga", "Ga", "Ga", "Ga", "O", "Ga", "Ga", "Ga", "Ga", "O", "O", "O", "O", "O", "O", "O", "O", "O", "O", "O", "O", "Ti", "Ti", "Ti", "Ti", "Ti", "Ti", "Ti", "Ti", "Re", "Re", "Re", "Re", "Re", "Re", "Re", "Re", "Ti", "Ti", "Ti", "Ti", "Ti", "Ti", "Ti", "Ti", "Re", "Re", "Re", "Re", "Re", "Re", "Re", "Re", "Ti", "Ti", "Ti", "Ti", "Ti", "Ti", "Ti", "Ti", "Re", "Re", "Re", "Re", "Re", "Re", "Re", "Re"], "cartesian_positions_angstrom": [[-0.738, -9.769, -15.936], [-3.821, -3.638, -15.932], [-0.807, -3.645, -15.923], [-3.752, -9.776, -15.927], [-3.816, -0.596, -15.92], [-0.74, -6.726, -15.915], [-3.756, -6.713, -15.9], [-0.801, -0.584, -15.907], [-5.33, -5.184, -14.456], [-5.305, -11.313, -14.46], [-2.23, -8.231, -14.297], [-2.328, -2.103, -14.296], [-5.25, -8.233, -14.314], [-5.384, -2.102, -14.313], [-2.278, -11.318, -14.229], [-2.28, -5.19, -14.229], [-0.571, -9.746, -12.83], [-3.988, -3.619, -12.828], [-0.906, -3.646, -12.787], [-3.653, -9.778, -12.788], [-3.639, -6.572, -12.611], [-0.913, -0.442, -12.614], [-0.521, -6.647, -12.634], [-4.031, -0.519, -12.636], [-5.24, -5.113, -12.38], [-5.389, -11.237, -12.386], [-1.782, -8.316, -11.976], [-2.777, -2.192, -11.974], [-5.793, -2.166, -11.908], [-4.842, -8.29, -11.911], [-3.205, -6.203, -10.664], [-1.351, -0.074, -10.666], [-0.223, -6.369, -10.569], [-4.334, -0.24, -10.572], [-3.194, -9.927, -10.203], [-1.363, -3.801, -10.199], [-4.402, -3.787, -10.078], [-0.156, -9.914, -10.082], [-1.686, -8.837, -10.144], [-2.872, -2.711, -10.142], [-4.734, -8.84, -10.115], [-5.9, -2.714, -10.113], [-4.716, -5.746, -9.614], [-5.917, -11.873, -9.616], [-1.67, -5.743, -9.578], [-2.886, -11.87, -9.581], [-4.622, -7.62, -8.754], [-6.011, -1.491, -8.754], [-1.634, -7.651, -8.748], [-2.924, -1.522, -8.748], [-3.036, -5.505, -8.142], [-1.522, -11.632, -8.143], [-4.55, -11.634, -8.141], [-0.009, -5.506, -8.14], [-4.52, -1.275, -7.411], [-0.038, -7.404, -7.411], [-3.078, -7.407, -7.404], [-1.48, -1.278, -7.405], [-1.49, -3.213, -7.132], [-3.068, -9.342, -7.132], [-4.537, -3.204, -7.125], [-0.021, -9.332, -7.126], [-3.016, -4.193, -6.819], [-1.542, -10.321, -6.819], [-6.051, -4.201, -6.811], [-4.583, -10.329, -6.811], [-4.58, -7.032, -6.251], [-3.018, -0.907, -6.251], [-1.54, -7.035, -6.251], [0.022, -0.904, -6.251], [-4.561, -10.76, -5.025], [-3.035, -4.627, -5.03], [-1.522, -10.755, -5.03], [0.004, -4.632, -5.024], [-4.557, -7.505, -4.484], [-3.038, -1.377, -4.484], [-1.519, -7.505, -4.484], [0.0, -1.377, -4.484], [-4.557, -2.371, -4.196], [-3.038, -8.498, -4.196], [-1.519, -2.371, -4.196], [0.0, -8.498, -4.196], [-4.557, -4.28, -3.866], [-3.038, -10.408, -3.866], [-1.519, -4.28, -3.866], [0.0, -10.408, -3.866], [-4.557, -6.171, -3.178], [-3.038, -0.043, -3.178], [-1.519, -6.171, -3.178], [0.0, -0.043, -3.178], [-4.557, -10.242, -2.462], [-3.038, -4.115, -2.462], [-1.519, -10.242, -2.462], [0.0, -4.115, -2.462], [-4.557, -12.133, -1.775], [-3.038, -6.005, -1.775], [-1.519, -12.133, -1.775], [0.0, -6.005, -1.775], [-4.557, -1.787, -1.445], [-3.038, -7.915, -1.445], [-1.519, -1.787, -1.445], [0.0, -7.915, -1.445], [-4.557, -8.908, -1.156], [-3.038, -2.78, -1.156], [-1.519, -8.908, -1.156], [0.0, -2.78, -1.156], [-4.557, -5.652, -0.616], [-3.038, -11.78, -0.616], [-1.519, -5.652, -0.616], [0.0, -11.78, -0.616], [-4.557, -9.376, 0.616], [-3.038, -3.248, 0.616], [-1.519, -9.376, 0.616], [0.0, -3.248, 0.616], [-4.557, -6.119, 1.156], [-3.038, -12.247, 1.156], [-1.519, -6.119, 1.156], [0.0, -12.247, 1.156], [-4.557, -0.985, 1.445], [-3.038, -7.113, 1.445], [-1.519, -0.985, 1.445], [0.0, -7.113, 1.445], [-4.557, -2.894, 1.775], [-3.038, -9.022, 1.775], [-1.519, -2.894, 1.775], [0.0, -9.022, 1.775], [-4.557, -4.785, 2.462], [-3.038, -10.913, 2.462], [-1.519, -4.785, 2.462], [0.0, -10.913, 2.462], [-4.557, -8.857, 3.178], [-3.038, -2.729, 3.178], [-1.519, -8.857, 3.178], [0.0, -2.729, 3.178], [-4.557, -10.747, 3.866], [-3.038, -4.619, 3.866], [-1.519, -10.747, 3.866], [0.0, -4.619, 3.866], [-4.557, -0.401, 4.196], [-3.038, -6.529, 4.196], [-1.519, -0.401, 4.196], [0.0, -6.529, 4.196], [-4.557, -7.522, 4.484], [-3.038, -1.394, 4.484], [-1.519, -7.522, 4.484], [0.0, -1.394, 4.484], [-4.554, -4.261, 5.028], [-3.04, -10.406, 5.03], [-1.518, -4.266, 5.032], [-0.003, -10.406, 5.031], [-4.54, -7.99, 6.245], [-3.053, -1.865, 6.261], [-1.506, -7.99, 6.242], [-0.017, -1.862, 6.265], [-3.055, -10.84, 6.814], [-4.539, -4.689, 6.814], [-1.502, -4.698, 6.82], [-0.016, -10.84, 6.816], [-6.054, -5.678, 7.122], [-4.574, -11.834, 7.136], [-3.024, -5.682, 7.138], [-1.537, -11.828, 7.165], [-6.047, -7.612, 7.386], [-3.01, -7.615, 7.394], [-4.587, -1.509, 7.422], [-1.548, -1.51, 7.425], [-0.011, -9.509, 8.115], [-3.041, -9.509, 8.118], [-4.566, -3.4, 8.167], [-1.523, -3.401, 8.168], [-1.428, -7.369, 8.713], [-4.507, -7.386, 8.736], [-3.119, -1.299, 8.789], [-0.09, -1.286, 8.809], [-1.41, -9.26, 9.541], [-4.432, -9.26, 9.583], [-0.143, -3.184, 9.63], [-3.173, -3.176, 9.628], [-4.738, -11.199, 10.016], [-3.247, -0.015, 10.09], [-0.211, 0.019, 10.097], [-4.391, -6.19, 10.116], [-1.367, -6.234, 10.141], [-1.725, -11.17, 10.13], [-2.883, -5.119, 10.175], [-5.947, -5.134, 10.196], [-2.857, -8.611, 10.535], [-5.946, -8.802, 10.62], [-4.733, -2.753, 10.699], [-1.688, -2.727, 10.703], [-3.382, -0.575, 11.87], [-0.341, -0.468, 11.914], [-4.258, -6.696, 11.924], [-1.234, -6.786, 11.947], [-3.924, -9.881, 12.344], [-5.57, -8.408, 12.574], [-2.581, -8.343, 12.597], [-5.152, -2.207, 12.617], [-2.128, -2.205, 12.622], [-2.2, -11.311, 12.765], [-5.54, -5.264, 12.759], [-2.51, -5.259, 12.761], [-5.196, -11.349, 12.801], [-0.818, -9.781, 14.195], [-3.841, -3.662, 14.173], [-0.803, -3.668, 14.185], [-3.775, -0.6, 14.269], [-3.929, -6.751, 14.263], [-0.884, -6.746, 14.258], [-0.749, -0.606, 14.267], [-3.845, -9.784, 14.425], [-5.329, -2.136, 15.826], [-2.278, -2.14, 15.83], [-5.41, -5.187, 15.847], [-2.363, -5.192, 15.847], [-5.415, -8.252, 15.86], [-2.363, -8.246, 15.875], [-2.287, -11.33, 15.887], [-5.343, -11.333, 15.894], [-3.826, -0.612, 17.427], [-3.851, -9.79, 17.46], [-3.875, -6.719, 17.425], [-3.848, -3.662, 17.425], [-0.791, -0.614, 17.443], [-0.813, -9.788, 17.454], [-0.834, -6.717, 17.436], [-0.809, -3.665, 17.421], [-2.312, -11.332, 19.034], [-2.357, -8.259, 19.019], [-2.354, -5.194, 19.016], [-2.31, -2.135, 19.007], [-5.344, -11.326, 19.031], [-5.39, -8.253, 19.017], [-5.387, -5.196, 19.019], [-5.343, -2.138, 19.007], [-3.826, -0.611, 20.609], [-3.851, -9.796, 20.6], [-3.869, -6.722, 20.607], [-3.846, -3.668, 20.588], [-0.79, -0.6, 20.602], [-0.81, -9.796, 20.603], [-0.828, -6.732, 20.601], [-0.807, -3.67, 20.6]]}}, {"contact_face": "(100)", "contact_strains_percent": [1.8, -5.1], "area_angstrom2": 74.5, "formula": "Ga64O108Re32Ti40", "electron_barrier_eV": 0.08, "hole_barrier_eV": 4.11, "interface_energy_J_per_m2": -2.42, "k_mesh": [4, 2, 1], "largest_force_eV_per_angstrom": 0.116, "relaxation_settled": true, "thickest_mixed_layer_angstrom": 0.0, "contact_atoms": 72, "contact_atoms_over_3.6_angstrom_from_the_semiconductors": 40, "structure_from_the_learned_potential": {"lattice_angstrom": [[-1.519, 6.128, 0.0], [-12.153, 0.0, 0.0], [3.468, -1.651, 38.144]], "species": ["Ti", "Ti", "Ti", "Ti", "Ti", "Ti", "Ti", "Ti", "Re", "Re", "Re", "Re", "Re", "Re", "Re", "Re", "Ti", "Ti", "Ti", "Ti", "Ti", "Ti", "Ti", "Ti", "O", "O", "O", "O", "O", "O", "O", "O", "O", "O", "O", "Ga", "O", "Ga", "Ga", "O", "Ga", "O", "Ga", "Ga", "Ga", "Ga", "O", "O", "O", "O", "O", "O", "O", "O", "Ga", "Ga", "Ga", "Ga", "O", "O", "O", "O", "Ga", "Ga", "Ga", "Ga", "O", "O", "O", "O", "O", "O", "O", "O", "Ga", "Ga", "Ga", "Ga", "O", "O", "O", "O", "Ga", "Ga", "Ga", "Ga", "O", "O", "O", "O", "O", "O", "O", "O", "Ga", "Ga", "Ga", "Ga", "O", "O", "O", "O", "Ga", "Ga", "Ga", "Ga", "O", "O", "O", "O", "O", "O", "O", "O", "Ga", "Ga", "Ga", "Ga", "O", "O", "O", "O", "Ga", "Ga", "Ga", "Ga", "O", "O", "O", "O", "O", "O", "O", "O", "Ga", "Ga", "Ga", "Ga", "O", "O", "O", "O", "Ga", "Ga", "Ga", "Ga", "O", "O", "O", "O", "O", "O", "O", "O", "Ga", "Ga", "Ga", "Ga", "O", "O", "O", "O", "Ga", "Ga", "Ga", "Ga", "O", "O", "O", "O", "O", "O", "O", "O", "Ga", "Ga", "Ga", "Ga", "O", "Ga", "O", "Ga", "Ga", "O", "Ga", "O", "O", "O", "O", "O", "O", "O", "O", "O", "O", "O", "Ti", "Ti", "Ti", "Ti", "Ti", "Ti", "Ti", "Ti", "Re", "Re", "Re", "Re", "Re", "Re", "Re", "Re", "Ti", "Ti", "Ti", "Ti", "Ti", "Ti", "Ti", "Ti", "Re", "Re", "Re", "Re", "Re", "Re", "Re", "Re", "Ti", "Ti", "Ti", "Ti", "Ti", "Ti", "Ti", "Ti", "Re", "Re", "Re", "Re", "Re", "Re", "Re", "Re"], "cartesian_positions_angstrom": [[-11.708, 2.892, -15.937], [-8.829, 3.642, -15.931], [-8.072, 0.566, -15.926], [-12.448, 5.923, -15.926], [-2.428, 2.146, -15.906], [-3.172, 5.18, -15.884], [-5.235, 1.366, -15.875], [-6.0, 4.424, -15.854], [-0.598, 0.97, -14.48], [-9.89, 1.709, -14.478], [-7.804, 5.59, -14.287], [-7.0, 2.447, -14.276], [-1.36, 4.044, -14.278], [-10.657, 4.798, -14.284], [-4.221, 3.282, -14.24], [-3.436, 0.23, -14.211], [-8.816, 3.555, -12.822], [-2.335, 2.153, -12.773], [-11.659, 2.733, -12.72], [-8.087, 0.599, -12.7], [-6.118, 4.487, -12.62], [-5.151, 1.219, -12.591], [-3.154, 5.365, -12.603], [-12.434, 5.976, -12.587], [-0.531, 1.025, -12.412], [-9.862, 1.647, -12.38], [-1.255, 3.874, -12.013], [-4.324, 3.709, -11.985], [-10.563, 4.168, -11.86], [-7.601, 4.017, -11.439], [-4.616, 0.106, -10.924], [-7.656, 0.318, -10.811], [-3.113, 5.836, -10.646], [-12.237, 6.04, -10.628], [-2.839, 2.263, -10.273], [-1.378, 3.443, -10.136], [-12.04, 2.359, -10.129], [-4.379, 3.304, -10.114], [-10.528, 3.449, -10.09], [-5.908, 2.262, -10.068], [-7.488, 3.169, -9.837], [-9.119, 2.341, -9.784], [-6.094, 0.332, -9.634], [-3.071, 0.333, -9.628], [-9.172, 0.436, -9.539], [-12.206, 0.397, -9.541], [-4.603, 4.604, -8.849], [-10.593, 4.729, -8.807], [-7.581, 4.676, -8.775], [-1.521, 4.635, -8.78], [-4.508, 0.605, -8.238], [-1.517, 0.616, -8.195], [-7.566, 0.634, -8.171], [-10.663, 0.615, -8.122], [-3.042, 4.837, -7.408], [-6.076, 4.844, -7.4], [-9.102, 4.882, -7.377], [-12.156, 4.874, -7.379], [-3.05, 2.897, -7.269], [-12.149, 2.935, -7.219], [-6.09, 2.902, -7.222], [-9.103, 2.953, -7.116], [-4.562, 1.912, -6.85], [-1.516, 1.944, -6.836], [-10.632, 1.958, -6.806], [-7.602, 1.92, -6.791], [-1.538, 5.201, -6.27], [-10.632, 5.231, -6.266], [-7.574, 5.249, -6.261], [-4.555, 5.199, -6.289], [-10.639, 1.488, -5.051], [-7.594, 1.471, -5.041], [-4.556, 1.498, -5.077], [-1.523, 1.501, -5.072], [-1.519, 4.751, -4.484], [-10.634, 4.751, -4.484], [-7.596, 4.751, -4.484], [-4.557, 4.751, -4.484], [-12.153, 3.757, -4.196], [-9.115, 3.757, -4.196], [-6.076, 3.757, -4.196], [-3.038, 3.757, -4.196], [-12.153, 1.848, -3.866], [-9.115, 1.848, -3.866], [-6.076, 1.848, -3.866], [-3.038, 1.848, -3.866], [-1.519, 6.085, -3.178], [-10.634, 6.085, -3.178], [-7.596, 6.085, -3.178], [-4.557, 6.085, -3.178], [-10.634, 2.013, -2.462], [-7.596, 2.013, -2.462], [-4.557, 2.013, -2.462], [-1.519, 2.013, -2.462], [-10.634, 0.123, -1.775], [-7.596, 0.123, -1.775], [-4.557, 0.123, -1.775], [-1.519, 0.123, -1.775], [-12.153, 4.341, -1.445], [-9.115, 4.341, -1.445], [-6.076, 4.341, -1.445], [-3.038, 4.341, -1.445], [-10.634, 3.348, -1.156], [-7.596, 3.348, -1.156], [-4.557, 3.348, -1.156], [-1.519, 3.348, -1.156], [-12.153, 0.476, -0.616], [-9.115, 0.476, -0.616], [-6.076, 0.476, -0.616], [-3.038, 0.476, -0.616], [-10.634, 2.88, 0.616], [-7.596, 2.88, 0.616], [-4.557, 2.88, 0.616], [-1.519, 2.88, 0.616], [-12.153, 0.008, 1.156], [-9.115, 0.008, 1.156], [-6.076, 0.008, 1.156], [-3.038, 0.008, 1.156], [-12.153, 5.143, 1.445], [-9.115, 5.143, 1.445], [-6.076, 5.143, 1.445], [-3.038, 5.143, 1.445], [-12.153, 3.233, 1.775], [-9.115, 3.233, 1.775], [-6.076, 3.233, 1.775], [-3.038, 3.233, 1.775], [-12.153, 1.343, 2.462], [-9.115, 1.343, 2.462], [-6.076, 1.343, 2.462], [-3.038, 1.343, 2.462], [-10.634, 3.399, 3.178], [-7.596, 3.399, 3.178], [-4.557, 3.399, 3.178], [-1.519, 3.399, 3.178], [-10.634, 1.509, 3.866], [-7.596, 1.509, 3.866], [-4.557, 1.509, 3.866], [-1.519, 1.509, 3.866], [-12.153, 5.727, 4.196], [-9.115, 5.727, 4.196], [-6.076, 5.727, 4.196], [-3.038, 5.727, 4.196], [-10.634, 4.734, 4.484], [-7.596, 4.734, 4.484], [-4.557, 4.734, 4.484], [-1.519, 4.734, 4.484], [-12.148, 1.869, 5.052], [-9.112, 1.855, 5.073], [-6.079, 1.858, 5.078], [-3.041, 1.886, 5.041], [-10.615, 4.284, 6.27], [-7.599, 4.287, 6.29], [-4.58, 4.235, 6.262], [-1.521, 4.254, 6.267], [-3.031, 1.439, 6.792], [-12.155, 1.399, 6.807], [-9.117, 1.413, 6.837], [-6.07, 1.446, 6.851], [-1.531, 0.404, 7.115], [-10.638, 0.422, 7.218], [-4.542, 0.456, 7.223], [-7.583, 0.46, 7.268], [-12.151, 4.613, 7.379], [-3.052, 4.604, 7.378], [-9.112, 4.65, 7.409], [-6.077, 4.642, 7.4], [-12.122, 2.743, 8.122], [-3.067, 2.724, 8.171], [-9.118, 2.742, 8.193], [-6.125, 2.754, 8.238], [-10.634, 4.85, 8.781], [-4.572, 4.811, 8.773], [-1.56, 4.755, 8.807], [-7.548, 4.884, 8.85], [-10.583, 2.959, 9.54], [-1.462, 2.919, 9.54], [-7.564, 3.026, 9.627], [-4.54, 3.028, 9.636], [-1.514, 1.013, 9.782], [-3.147, 0.19, 9.835], [-4.726, 1.096, 10.071], [-1.626, 6.033, 10.093], [-6.255, 0.054, 10.115], [-10.748, 0.996, 10.129], [-10.774, 6.042, 10.136], [-7.794, 1.096, 10.27], [-12.07, 3.442, 10.629], [-9.042, 3.651, 10.645], [-2.979, 3.033, 10.812], [-6.018, 3.257, 10.924], [-4.55, 5.468, 11.435], [-1.592, 5.312, 11.864], [-7.831, 5.782, 11.985], [-10.898, 5.609, 12.01], [-0.767, 1.708, 12.374], [-10.096, 2.324, 12.407], [-11.867, 3.5, 12.588], [-8.996, 4.114, 12.601], [-5.48, 2.129, 12.589], [-6.034, 4.983, 12.612], [-2.544, 2.756, 12.699], [-11.123, 0.621, 12.718], [-8.293, 1.196, 12.773], [-3.34, 5.924, 12.824], [-7.196, 3.122, 14.207], [-6.41, 0.068, 14.239], [-1.494, 4.689, 14.279], [-10.79, 5.438, 14.277], [-3.633, 0.906, 14.274], [-4.346, 3.894, 14.281], [-0.742, 1.644, 14.476], [-10.033, 2.382, 14.48], [-6.152, 5.057, 15.854], [-5.397, 1.989, 15.874], [-8.981, 4.3, 15.886], [-8.203, 1.208, 15.907], [-11.856, 3.558, 15.925], [-2.559, 2.789, 15.924], [-3.323, 5.842, 15.932], [-11.077, 0.462, 15.937], [-7.182, 3.143, 17.469], [-6.421, 0.074, 17.458], [-10.791, 5.442, 17.483], [-1.502, 4.688, 17.492], [-4.355, 3.918, 17.479], [-10.034, 2.384, 17.486], [-0.742, 1.626, 17.498], [-3.591, 0.85, 17.487], [-8.991, 4.291, 19.062], [-8.232, 1.227, 19.063], [-11.085, 0.474, 19.083], [-3.298, 5.835, 19.086], [-6.145, 5.057, 19.057], [-11.845, 3.538, 19.083], [-2.538, 2.772, 19.087], [-5.384, 1.994, 19.059], [-7.183, 3.14, 20.649], [-6.425, 0.074, 20.646], [-10.804, 5.443, 20.66], [-1.502, 4.683, 20.675], [-4.33, 3.91, 20.662], [-10.047, 2.387, 20.66], [-0.745, 1.626, 20.684], [-3.574, 0.85, 20.655]]}, "structure_relaxed_in_r2scan": {"lattice_angstrom": [[-1.519, 6.128, 0.0], [-12.153, 0.0, 0.0], [3.447, -1.658, 38.179]], "species": ["Ti", "Ti", "Ti", "Ti", "Ti", "Ti", "Ti", "Ti", "Re", "Re", "Re", "Re", "Re", "Re", "Re", "Re", "Ti", "Ti", "Ti", "Ti", "Ti", "Ti", "Ti", "Ti", "O", "O", "O", "O", "O", "O", "O", "O", "O", "O", "O", "Ga", "O", "Ga", "Ga", "O", "Ga", "O", "Ga", "Ga", "Ga", "Ga", "O", "O", "O", "O", "O", "O", "O", "O", "Ga", "Ga", "Ga", "Ga", "O", "O", "O", "O", "Ga", "Ga", "Ga", "Ga", "O", "O", "O", "O", "O", "O", "O", "O", "Ga", "Ga", "Ga", "Ga", "O", "O", "O", "O", "Ga", "Ga", "Ga", "Ga", "O", "O", "O", "O", "O", "O", "O", "O", "Ga", "Ga", "Ga", "Ga", "O", "O", "O", "O", "Ga", "Ga", "Ga", "Ga", "O", "O", "O", "O", "O", "O", "O", "O", "Ga", "Ga", "Ga", "Ga", "O", "O", "O", "O", "Ga", "Ga", "Ga", "Ga", "O", "O", "O", "O", "O", "O", "O", "O", "Ga", "Ga", "Ga", "Ga", "O", "O", "O", "O", "Ga", "Ga", "Ga", "Ga", "O", "O", "O", "O", "O", "O", "O", "O", "Ga", "Ga", "Ga", "Ga", "O", "O", "O", "O", "Ga", "Ga", "Ga", "Ga", "O", "O", "O", "O", "O", "O", "O", "O", "Ga", "Ga", "Ga", "Ga", "O", "Ga", "O", "Ga", "Ga", "O", "Ga", "O", "O", "O", "O", "O", "O", "O", "O", "O", "O", "O", "Ti", "Ti", "Ti", "Ti", "Ti", "Ti", "Ti", "Ti", "Re", "Re", "Re", "Re", "Re", "Re", "Re", "Re", "Ti", "Ti", "Ti", "Ti", "Ti", "Ti", "Ti", "Ti", "Re", "Re", "Re", "Re", "Re", "Re", "Re", "Re", "Ti", "Ti", "Ti", "Ti", "Ti", "Ti", "Ti", "Ti", "Re", "Re", "Re", "Re", "Re", "Re", "Re", "Re"], "cartesian_positions_angstrom": [[-11.693, 2.903, -15.969], [-8.825, 3.658, -15.976], [-8.069, 0.582, -15.971], [-12.441, 5.937, -15.953], [-2.401, 2.152, -15.933], [-3.143, 5.175, -15.901], [-5.214, 1.366, -15.898], [-5.976, 4.417, -15.879], [-0.566, 0.974, -14.493], [-9.897, 1.732, -14.498], [-7.805, 5.59, -14.33], [-7.0, 2.468, -14.312], [-1.325, 4.052, -14.327], [-10.664, 4.824, -14.362], [-4.202, 3.299, -14.242], [-3.405, 0.22, -14.251], [-8.833, 3.623, -12.88], [-2.294, 2.184, -12.863], [-11.62, 2.718, -12.736], [-8.072, 0.642, -12.787], [-6.136, 4.492, -12.649], [-5.124, 1.16, -12.702], [-3.163, 5.391, -12.602], [-12.418, 5.934, -12.592], [-0.507, 1.008, -12.414], [-9.854, 1.568, -12.393], [-1.274, 3.894, -11.994], [-4.382, 3.845, -11.914], [-10.551, 4.061, -11.775], [-7.595, 4.011, -11.451], [-4.632, 0.159, -10.894], [-7.684, 0.328, -10.793], [-3.11, 5.874, -10.593], [-12.247, 6.021, -10.585], [-2.881, 2.29, -10.226], [-1.41, 3.45, -10.15], [-12.09, 2.342, -10.046], [-4.427, 3.317, -10.111], [-10.562, 3.398, -10.039], [-5.94, 2.287, -9.908], [-7.529, 3.18, -9.863], [-9.135, 2.33, -9.701], [-6.127, 0.343, -9.675], [-3.101, 0.358, -9.652], [-9.18, 0.415, -9.576], [-12.228, 0.402, -9.549], [-4.602, 4.615, -8.811], [-10.6, 4.712, -8.765], [-7.592, 4.681, -8.762], [-1.523, 4.621, -8.75], [-4.498, 0.6, -8.192], [-1.51, 0.615, -8.141], [-7.571, 0.622, -8.123], [-10.664, 0.612, -8.084], [-3.046, 4.853, -7.421], [-6.074, 4.86, -7.415], [-9.103, 4.897, -7.384], [-12.158, 4.883, -7.389], [-3.05, 2.913, -7.183], [-12.143, 2.948, -7.132], [-6.086, 2.925, -7.112], [-9.102, 2.969, -7.034], [-4.564, 1.912, -6.848], [-1.514, 1.949, -6.832], [-10.624, 1.955, -6.804], [-7.6, 1.924, -6.793], [-1.538, 5.207, -6.247], [-10.634, 5.242, -6.239], [-7.572, 5.255, -6.239], [-4.553, 5.208, -6.261], [-10.637, 1.499, -5.021], [-7.594, 1.484, -5.014], [-4.554, 1.507, -5.045], [-1.521, 1.514, -5.04], [-1.519, 4.751, -4.484], [-10.634, 4.751, -4.484], [-7.596, 4.751, -4.484], [-4.557, 4.751, -4.484], [-12.153, 3.757, -4.196], [-9.115, 3.757, -4.196], [-6.076, 3.757, -4.196], [-3.038, 3.757, -4.196], [-12.153, 1.848, -3.866], [-9.115, 1.848, -3.866], [-6.076, 1.848, -3.866], [-3.038, 1.848, -3.866], [-1.519, 6.085, -3.178], [-10.634, 6.085, -3.178], [-7.596, 6.085, -3.178], [-4.557, 6.085, -3.178], [-10.634, 2.013, -2.462], [-7.596, 2.013, -2.462], [-4.557, 2.013, -2.462], [-1.519, 2.013, -2.462], [-10.634, 0.123, -1.775], [-7.596, 0.123, -1.775], [-4.557, 0.123, -1.775], [-1.519, 0.123, -1.775], [-12.153, 4.341, -1.445], [-9.115, 4.341, -1.445], [-6.076, 4.341, -1.445], [-3.038, 4.341, -1.445], [-10.634, 3.348, -1.156], [-7.596, 3.348, -1.156], [-4.557, 3.348, -1.156], [-1.519, 3.348, -1.156], [-12.153, 0.476, -0.616], [-9.115, 0.476, -0.616], [-6.076, 0.476, -0.616], [-3.038, 0.476, -0.616], [-10.634, 2.88, 0.616], [-7.596, 2.88, 0.616], [-4.557, 2.88, 0.616], [-1.519, 2.88, 0.616], [-12.153, 0.008, 1.156], [-9.115, 0.008, 1.156], [-6.076, 0.008, 1.156], [-3.038, 0.008, 1.156], [-12.153, 5.143, 1.445], [-9.115, 5.143, 1.445], [-6.076, 5.143, 1.445], [-3.038, 5.143, 1.445], [-12.153, 3.233, 1.775], [-9.115, 3.233, 1.775], [-6.076, 3.233, 1.775], [-3.038, 3.233, 1.775], [-12.153, 1.343, 2.462], [-9.115, 1.343, 2.462], [-6.076, 1.343, 2.462], [-3.038, 1.343, 2.462], [-10.634, 3.399, 3.178], [-7.596, 3.399, 3.178], [-4.557, 3.399, 3.178], [-1.519, 3.399, 3.178], [-10.634, 1.509, 3.866], [-7.596, 1.509, 3.866], [-4.557, 1.509, 3.866], [-1.519, 1.509, 3.866], [-12.153, 5.727, 4.196], [-9.115, 5.727, 4.196], [-6.076, 5.727, 4.196], [-3.038, 5.727, 4.196], [-10.634, 4.734, 4.484], [-7.596, 4.734, 4.484], [-4.557, 4.734, 4.484], [-1.519, 4.734, 4.484], [-12.15, 1.858, 5.02], [-9.113, 1.842, 5.04], [-6.079, 1.849, 5.044], [-3.039, 1.872, 5.013], [-10.614, 4.278, 6.247], [-7.599, 4.277, 6.261], [-4.581, 4.229, 6.239], [-1.518, 4.242, 6.238], [-3.033, 1.433, 6.793], [-12.162, 1.402, 6.802], [-9.12, 1.408, 6.831], [-6.07, 1.444, 6.848], [-1.532, 0.388, 7.032], [-10.644, 0.408, 7.13], [-4.547, 0.432, 7.112], [-7.583, 0.443, 7.183], [-12.148, 4.602, 7.388], [-3.05, 4.588, 7.383], [-9.105, 4.632, 7.42], [-6.078, 4.625, 7.415], [-12.121, 2.745, 8.083], [-3.064, 2.736, 8.123], [-9.122, 2.742, 8.14], [-6.134, 2.757, 8.192], [-10.628, 4.864, 8.749], [-4.56, 4.804, 8.762], [-1.551, 4.774, 8.762], [-7.55, 4.87, 8.811], [-10.556, 2.956, 9.548], [-1.452, 2.945, 9.575], [-7.531, 2.998, 9.651], [-4.504, 3.014, 9.675], [-1.499, 1.031, 9.695], [-3.103, 0.178, 9.862], [-4.692, 1.07, 9.912], [-1.589, 6.095, 10.03], [-6.204, 0.038, 10.111], [-10.692, 1.018, 10.037], [-10.741, 6.035, 10.148], [-7.75, 1.066, 10.228], [-12.056, 3.463, 10.584], [-9.041, 3.611, 10.592], [-2.948, 3.028, 10.793], [-5.999, 3.199, 10.894], [-4.554, 5.471, 11.449], [-1.602, 5.431, 11.761], [-7.767, 5.636, 11.914], [-10.882, 5.592, 11.992], [-0.775, 1.787, 12.392], [-10.123, 2.343, 12.411], [-11.884, 3.547, 12.591], [-8.985, 4.089, 12.601], [-5.503, 2.191, 12.699], [-6.012, 4.985, 12.645], [-2.555, 2.712, 12.786], [-11.164, 0.632, 12.734], [-8.336, 1.169, 12.86], [-3.313, 5.855, 12.877], [-7.223, 3.131, 14.247], [-6.425, 0.054, 14.238], [-1.482, 4.652, 14.362], [-10.822, 5.427, 14.325], [-3.627, 0.884, 14.309], [-4.342, 3.889, 14.328], [-0.731, 1.62, 14.497], [-10.062, 2.377, 14.49], [-6.171, 5.064, 15.875], [-5.413, 1.987, 15.894], [-9.003, 4.305, 15.898], [-8.226, 1.2, 15.93], [-11.858, 3.542, 15.951], [-2.558, 2.77, 15.969], [-3.321, 5.822, 15.973], [-11.087, 0.449, 15.966], [-7.186, 3.146, 17.472], [-6.439, 0.079, 17.472], [-10.802, 5.437, 17.514], [-1.515, 4.669, 17.539], [-4.363, 3.911, 17.508], [-10.048, 2.38, 17.519], [-0.744, 1.618, 17.544], [-3.592, 0.846, 17.5], [-8.998, 4.293, 19.066], [-8.24, 1.229, 19.073], [-11.092, 0.467, 19.103], [-3.304, 5.832, 19.116], [-6.151, 5.064, 19.051], [-11.853, 3.531, 19.11], [-2.547, 2.76, 19.125], [-5.394, 1.992, 19.06], [-7.183, 3.154, 20.638], [-6.435, 0.077, 20.634], [-10.803, 5.444, 20.658], [-1.512, 4.677, 20.704], [-4.336, 3.913, 20.667], [-10.049, 2.386, 20.662], [-0.74, 1.617, 20.704], [-3.588, 0.849, 20.676]]}}], "notes_on_the_results": {"notes": ["in cells 1 and 2 one or more of the contact's atoms have at least four O neighbours, as in their oxide, which the mixed layer's thickness can miss; the barrier is that of this reacted interface", "in cells 1 and 2 the two interfaces together hold much more O than the semiconductor's formula gives, as the search could add and remove atoms; a real contact with less O to draw on could have another barrier", "at electron barriers under 0.31 eV the Fermi level is inside r²SCAN's own conduction band, whose electrons may hold the barrier up", "a negative interface energy may mean that the two crystals gain by reacting, or may come from where a free chemical potential was put in its range. The barrier is that of the arrangements found, and another search could give a different one", "the search could add or remove atoms at the chemical potentials given, as if from a reservoir, and the interface energy includes what that gained; had the two crystals been their only source, with pure elements left over, the same cells would give 0.24 J/m², or less if those elements reacted in turn", "the valence edge is the highest level on the k-mesh, without spin–orbit coupling, so the gap and the hole barrier may be a little over this method's converged values"]}, "run_times": ["structure search with the learned potential PET-MAD, 4 runs (174 to 244 atoms): 768 to 1,212 s each on 16 vCPUs (AMD EPYC).", "r²SCAN relaxation, 2 runs (243 to 244 atoms): 347 to 378 s each on 16 vCPUs (Intel Xeon).", "r²SCAN single point (243 atoms): 2,761 s on 16 vCPUs (Intel Xeon).", "r²SCAN single point (244 atoms): 458 s on 16 vCPUs (Intel Xeon)."]}